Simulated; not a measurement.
{"formula": "CeCuGe2", "space_group": "Cmcm", "property": "electric field gradients and quadrupole couplings", "method": {"name": "r²SCAN", "program": "dft", "known_error": "In our tests on 74 crystals, none a known magnet or with a U, 83 quadrupole couplings lay typically 10% from the measured ones, but small ones can be far off, and in four salts with nearly degenerate d orbitals Fe's Mössbauer splittings were mostly 1.6 to 3 times too large."}, "notes": ["The gradients are for atoms at rest. Vzz is the tensor's principal value of largest size. A coupling is the size of eQVzz/h, for the isotope's tabulated quadrupole moment Q (Stone, IAEA, INDC(NDS)-0833, 2021). A site's number counts its element's sites in the structure's order.", "Spin–orbit coupling is left out, which can move the gradients at and beside Ce. In our tests it moved some heavy elements' by next to nothing, and Bi's in Bi₂Se₃ by over half.", "The gradients are those of the magnetic state, whose order, uneven filling of the orbitals or slight distortion can give a site a gradient or an asymmetry that the structure's symmetry forbids. Where it makes a site's atoms differ, the largest is given. An NQR line leaves out the hyperfine field of that order, which would split it.", "The remaining notes are on the crystal's structure and ground state.", "r²SCAN leaves the 4f electron of trivalent Ce at the Fermi level, which can make an insulator a metal. A partly filled 4f shell has several states in r²SCAN, and a calculation can end in one that is up to 0.1 eV per atom above the lowest.", "r²SCAN can give a metal moments that are too large, or that the real one lacks, and can choose the wrong order."], "caution": "Some of these results are doubtful; see the notes after them.", "values": {"sites": {"Ce": {"Vzz_1e21_V_per_m2": null}, "Cu": {"Vzz_1e21_V_per_m2": 0.23, "asymmetry": 0.28, "Vzz_axis": "along c", "isotope": "63Cu", "quadrupole_coupling_size_MHz": 1.24, "highest_NQR_line_MHz": 0.628}, "Ge1": {"Vzz_1e21_V_per_m2": 9.62, "asymmetry": 0.39, "isotope": "73Ge", "quadrupole_coupling_size_MHz": 45.6, "highest_NQR_line_MHz": 7.5}, "Ge2": {"Vzz_1e21_V_per_m2": -12.9, "asymmetry": 0.29, "isotope": "73Ge", "quadrupole_coupling_size_MHz": 61.4, "highest_NQR_line_MHz": 10.2}}}, "structure": {"cell": {"a": 4.356, "b": 16.944, "c": 4.245}, "sites": [["Ce", "4c", 0, 0.1065, 0.25], ["Cu", "4c", 0, 0.3215, 0.25], ["Ge", "4c", 0, 0.4611, 0.25], ["Ge", "4c", 0, 0.7512, 0.25]], "relaxed_in": "r²SCAN", "starting_structure": "a calculated one from the Materials Project"}, "ground_state": {"method": "r²SCAN", "program": "dft", "energy_above_hull_meV_per_atom": 0, "magnetic_order": "ferromagnetic", "kind_of_order_is_decided_in_this_method": false}, "notes_on_the_results": {"notes": ["In 10²¹ V/m², Vzz comes out as +1.6 (asymmetry 0.13) at Ce. That isn't given as a value, since the f shell may be partly filled, and this calculation can't be relied on for which of its orbitals are filled.", "At Cu, a coarser mesh of k-points changes the gradient by 8%.", "By Löwdin's projections, Cu's d orbitals hold 9.67 electrons, and dxy + dx²−y² − (dxz + dyz)/2 − dz² is +0.01, with z along the axis of Vzz. These counts move charge from anions to cations, so they compare only between sites with like neighbours, and to about 0.03 electron. A positive imbalance makes Vzz more positive, but uneven p orbitals, which aren't counted, often outweigh it.", "At Ge1 and Ge2, a coarser mesh of k-points may change the gradient by up to a quarter, or by 0.04 × 10²¹ V/m² where it is small.", "The remaining notes are on the crystal's structure and ground state.", "One compound that might be among its lowest competing phases, Ce₂CuGe₆ (structure by analogy, space group Cmce, with 36 atoms in its primitive cell), went uncalculated, so the energy above the hull may be too low.", "The magnetic order is undecided, since the lowest states are too close to rank with confidence.", "The magnetic order is in doubt, since the runs that ranked the orders may have filled the orbitals differently."]}, "run_times": {"this_property": ["r²SCAN single point with electric field gradients, 2 runs (8 atoms, spin-polarised): 92 s (1,200 k-points) and 2.8 min (2,560 k-points) on 16 vCPUs (AMD EPYC).", "r²SCAN single point (8 atoms, 512 k-points, spin-polarised): 58 s on 16 vCPUs (AMD EPYC).", "Together these used 85 vCPU-minutes."]}}